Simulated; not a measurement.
{"material": "AgMg(110) on IrO₂(100) (rutile structure)", "family": "metal films on ceramics with which they would react", "design": {"metal": "AgMg(110)", "substrate": "IrO2(100)"}, "interface": "AgMg(110) on IrO₂(100) (rutile structure)", "metal_structure": "caesium chloride", "model": "A clean film on a clean face, at 0 K. It is strained to a common cell with at least six of its atoms to a layer, and never to a smaller one or a multiple of that, even where the two lattices match, so it usually meets the face at many different sites. The work of adhesion is the work to part them, or twice the metal's surface energy if that is less. The contact angle follows from it by the Young–Dupré equation.", "method": "r²SCAN+rVV10 with PAW at 450 eV, in the DFT code. The learned potential PET-MAD searched for the face's reconstruction and the film's placing, and DFT relaxed the lowest that it found, with the ceramic's lower half held and the film's outer layers rigid. There is no dipole correction. Each material's crystal and surface energy, and an insulator's band edges, were calculated once beforehand, and aren't among this design's timed runs.", "check_against_measurements": {"summary": "This method failed its check. On 45 pairs that would react, changes in the work of adhesion were 1.3 J/m² from those of liquid drops, mostly read at second hand, where 0.45 was allowed and predicting none gives 0.94. Under half of the large changes had the right sign. The drops' works were divided by 0.78, for temperature. A real drop lies on the products of its reaction, while this film lies on the unreacted crystal. The angle was not scored, and the height and any barrier are unchecked.", "properties": {}}, "known_limit": "The work to part is the strained film's, while the metal's surface energy is the unstrained one. The contact angle, the cap on the work of adhesion and any interface energy therefore mix the two, and may be biased where the strain changes the film's area by over 5%, as it does in this cell. The size of that bias wasn't calculated. There is no Hubbard U, and no spin unless the metal is a magnet, so the oxide's metal ions at the cut face may be poorly described.", "warnings": ["The film is perfectly ordered, and none of its elements is let gather at a face. Its contact angle is only formal."], "caution": "Some of these results are doubtful; see the notes after them.", "work_of_adhesion_J_per_m2": 2.18, "work_to_part_J_per_m2": 3.43, "work_to_part_before_sides_relax_J_per_m2": 5.25, "work_to_part_by_PET_MAD_J_per_m2": 2.92, "given_back_as_sides_relax_J_per_m2": {"film": 0.68, "ceramic": 1.14}, "contact_angle_degrees": 0, "metal_surface_energy_J_per_m2": 1.09, "ceramic_surface_energy_mean_of_both_faces_J_per_m2": 2.69, "first_layer_above_highest_ceramic_atom_angstrom": 1.04, "first_layer_to_nearest_ceramic_atom": {"Ag–O": {"least_angstrom": 2.3, "mean_angstrom": 2.48, "film_atoms": 3, "film_atoms_near_the_least": 3, "near_means_within_angstrom": 0.35}, "Ag–Ir": {"least_angstrom": 2.74, "mean_angstrom": 2.85, "film_atoms": 3, "film_atoms_near_the_least": 3, "near_means_within_angstrom": 0.35}, "Mg–O": {"least_angstrom": 1.88, "mean_angstrom": 1.96, "film_atoms": 3, "film_atoms_near_the_least": 3, "near_means_within_angstrom": 0.35}, "Mg–Ir": {"least_angstrom": 2.43, "mean_angstrom": 2.64, "film_atoms": 3, "film_atoms_near_the_least": 2, "near_means_within_angstrom": 0.35}}, "in_the_top_angstrom_of_a_cell_of_the_bare_face": "1 O and 1 Ir", "area_angstrom2": 42.4, "film_principal_strains": [-0.0379, -0.0391], "angle_as_laid_between_film_shortest_in_plane_bond_and_face_shortest_repeat_degrees": 15.8, "k_mesh": [5, 3, 1], "crystals": ["IrO₂ is indexed in P42/mnm, with a = 4.473 Å, c = 3.159 Å, as DFT relaxed it. It started from the Crystallography Open Database's entry 2101854, which PET-MAD relaxed first.", "AgMg is indexed in Pm-3m, with a = 3.288 Å, as DFT relaxed it. It started from the Crystallography Open Database's entry 1509456, which PET-MAD relaxed first."], "structure_relaxed_by_PET_MAD": {"cell_angstrom": [[-4.473, 3.159, 0.0], [-4.473, -6.318, 0.0], [0.0, 0.0, 28.291]], "elements": ["O", "O", "O", "Ir", "Ir", "Ir", "O", "O", "O", "O", "O", "O", "Ir", "Ir", "Ir", "O", "O", "O", "O", "O", "O", "Ir", "Ir", "Ir", "O", "O", "O", "O", "O", "O", "Ir", "Ir", "Ir", "O", "O", "O", "Mg", "Mg", "Mg", "Ag", "Ag", "Ag", "Mg", "Mg", "Mg", "Ag", "Ag", "Ag", "Mg", "Mg", "Mg", "Ag", "Ag", "Ag", "Mg", "Mg", "Mg", "Ag", "Ag", "Ag"], "positions_angstrom": [[-7.423, -3.162, 5.5], [-2.95, -0.003, 5.5], [-2.95, -3.162, 5.5], [-6.742, -1.583, 6.424], [-2.269, 1.576, 6.424], [-2.269, -1.583, 6.424], [-5.797, -3.162, 7.242], [-1.324, -0.002, 7.242], [-5.797, -0.002, 7.242], [-3.548, -4.739, 7.863], [-3.548, 1.579, 7.863], [-3.548, -1.58, 7.863], [-4.473, -3.16, 8.658], [-4.473, 3.159, 8.658], [-4.473, -0.0, 8.658], [-5.329, -1.58, 9.526], [-5.329, -4.739, 9.526], [-5.329, 1.58, 9.526], [-7.604, -3.152, 10.091], [-3.135, -0.012, 10.098], [-3.12, -3.151, 10.11], [-6.671, -1.573, 10.935], [-2.228, 1.579, 10.904], [-2.201, -1.575, 10.966], [-5.8, -3.18, 11.738], [-1.288, 0.026, 11.697], [-5.746, -0.006, 11.725], [-3.331, -4.746, 12.557], [-3.466, 1.604, 12.486], [-3.358, -1.551, 12.56], [-3.985, -3.148, 13.561], [0.046, 0.038, 13.297], [-4.377, 0.006, 13.329], [-5.291, -1.682, 14.084], [-5.297, -4.682, 14.263], [-5.463, 1.609, 14.026], [-9.212, 1.786, 15.852], [-6.474, -3.22, 13.585], [-10.965, -3.182, 14.804], [-6.962, 0.342, 15.819], [-7.881, -2.269, 15.788], [-13.007, -1.763, 15.836], [-5.377, 0.801, 18.162], [-8.44, -0.165, 18.095], [-11.347, -1.184, 17.902], [-10.72, 1.405, 18.102], [-9.187, -2.863, 18.161], [-7.485, 2.495, 17.807], [-9.156, 1.895, 20.467], [-7.665, -2.317, 20.467], [-10.647, -3.37, 20.467], [-6.92, 0.316, 20.467], [-9.902, -0.737, 20.467], [-12.884, -1.79, 20.467], [-5.429, 0.842, 22.791], [-8.411, -0.211, 22.791], [-11.393, -1.264, 22.791], [-10.647, 1.369, 22.791], [-9.156, -2.843, 22.791], [-7.665, 2.422, 22.791]]}, "structure_relaxed_by_DFT": {"cell_angstrom": [[-4.473, 3.159, 0.0], [-4.473, -6.318, 0.0], [0.0, 0.0, 28.291]], "elements": ["O", "O", "O", "Ir", "Ir", "Ir", "O", "O", "O", "O", "O", "O", "Ir", "Ir", "Ir", "O", "O", "O", "O", "O", "O", "Ir", "Ir", "Ir", "O", "O", "O", "O", "O", "O", "Ir", "Ir", "Ir", "O", "O", "O", "Mg", "Mg", "Mg", "Ag", "Ag", "Ag", "Mg", "Mg", "Mg", "Ag", "Ag", "Ag", "Mg", "Mg", "Mg", "Ag", "Ag", "Ag", "Mg", "Mg", "Mg", "Ag", "Ag", "Ag"], "positions_angstrom": [[-7.423, -3.162, 5.5], [-2.95, -0.003, 5.5], [-2.95, -3.162, 5.5], [-6.742, -1.583, 6.424], [-2.269, 1.576, 6.424], [-2.269, -1.583, 6.424], [-5.797, -3.162, 7.242], [-1.324, -0.002, 7.242], [-5.797, -0.002, 7.242], [-3.548, -4.739, 7.863], [-3.548, 1.579, 7.863], [-3.548, -1.58, 7.863], [-4.473, -3.16, 8.658], [-4.473, 3.159, 8.658], [-4.473, -0.0, 8.658], [-5.329, -1.58, 9.526], [-5.329, -4.739, 9.526], [-5.329, 1.58, 9.526], [-7.587, -3.15, 10.081], [-3.122, -0.011, 10.085], [-3.11, -3.151, 10.1], [-6.67, -1.577, 10.918], [-2.224, 1.58, 10.895], [-2.21, -1.576, 10.94], [-5.781, -3.173, 11.747], [-1.311, 0.021, 11.693], [-5.754, -0.011, 11.708], [-3.354, -4.737, 12.49], [-3.482, 1.604, 12.414], [-3.381, -1.547, 12.492], [-4.026, -3.145, 13.448], [0.046, 0.032, 13.236], [-4.398, 0.022, 13.254], [-5.315, -1.668, 14.031], [-5.322, -4.695, 14.194], [-5.487, 1.625, 13.99], [-9.247, 1.813, 15.804], [-6.495, -3.216, 13.593], [-10.978, -3.145, 14.759], [-6.971, 0.383, 15.689], [-7.901, -2.209, 15.786], [-13.02, -1.729, 15.789], [-5.396, 0.807, 18.102], [-8.405, -0.179, 18.018], [-11.344, -1.181, 17.841], [-10.683, 1.394, 18.112], [-9.2, -2.874, 18.122], [-7.499, 2.501, 17.766], [-9.155, 1.901, 20.417], [-7.664, -2.311, 20.417], [-10.646, -3.364, 20.417], [-6.918, 0.322, 20.417], [-9.9, -0.731, 20.417], [-12.882, -1.784, 20.417], [-5.427, 0.848, 22.742], [-8.409, -0.205, 22.742], [-11.391, -1.258, 22.742], [-10.646, 1.375, 22.742], [-9.155, -2.837, 22.742], [-7.664, 2.428, 22.742]]}, "work_of_adhesion_is_capped": "The calculated work to part is larger than the metal's own work of cohesion, so the work of adhesion is the latter. The work to part is the interface's, and a margin of under about 0.1 J/m² doesn't settle which would break first.", "notes_on_the_results": {"warnings": ["The first layer's atoms have moved sideways against one another by 1.1 Å in rms, so that layer has turned or rearranged under the rest of the film, and the results are for that structure. In PET-MAD this placing takes 2.92 J/m² to part, against a median of 2.69 for all 16.", "The first layer has been pulled out of shape. For 1 of its 3 Mg, the nearest atom of the film's other layers is 4.41 Å away, against 2.81 Å as it was laid. Parting the film just behind that layer wasn't calculated.", "Relaxed from where they part, the two sides would give 3.58 J/m². The work to part is less, since a side lies lower when it's relaxed as it was first made.", "In every placing that PET-MAD tried, some atom left its layer, so this interface is not abrupt.", "By PET-MAD's energies of known phases, these two would react, by 1.16 eV an atom. This is their contact before any new phase has grown."]}, "run_times": ["search of a film's placings with PET-MAD (60 atoms): 85 s on 16 vCPUs (AMD EPYC).", "r²SCAN+rVV10 relaxation of a slab, 5 runs (24 to 60 atoms): 21 to 577 s each on 16 vCPUs (AMD EPYC, Intel Xeon)."]}